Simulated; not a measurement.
{"formula": "NdNiIn", "space_group": "P-62m", "property": "electric field gradients and quadrupole couplings", "method": {"name": "r²SCAN", "program": "our DFT code", "known_error": "In our tests on 74 crystals, 83 quadrupole couplings of various elements lay typically 10% from the measured ones, and within 25% four times in five, though small ones can be far off."}, "notes": ["The gradients are for atoms at rest. Vzz is the tensor's principal value of largest size. A coupling is the size of eQVzz/h, for the isotope's tabulated quadrupole moment Q (Stone, IAEA, INDC(NDS)-0833, 2021). A site's number counts its element's sites in the structure's order.", "Spin–orbit coupling is left out, which can move the gradients at and beside In. In our tests it moved some heavy elements' by next to nothing, and Bi's in Bi₂Se₃ by over half.", "In our tests on five metals of lanthanides with 4f in the core, each relaxed in both codes, our DFT code's and VASP's gradients at atoms other than the lanthanide and Pt differed by up to a quarter, and small ones and their asymmetries by more.", "Any hyperfine field from the 4f moments of Nd is left out.", "The remaining notes are on the crystal's structure and ground state.", "Nd is calculated as trivalent, with its 4f electrons held in the core, so their moment and levels are left out. Its PAW file is pslibrary's, regenerated with an added f projector that was set by agreement with VASP."], "caution": "Some of these results are doubtful; see the notes after them.", "values": {"sites": {"Nd": {"Vzz_1e21_V_per_m2": null}, "Ni1": {"Vzz_1e21_V_per_m2": 3.0, "asymmetry": 0.0, "isotope": "61Ni", "quadrupole_coupling_size_MHz": 11.8, "highest_NQR_line_MHz": 5.89}, "Ni2": {"Vzz_1e21_V_per_m2": 7.56, "asymmetry": 0.0, "isotope": "61Ni", "quadrupole_coupling_size_MHz": 29.6, "highest_NQR_line_MHz": 14.8}, "In": {"Vzz_1e21_V_per_m2": -2.11, "asymmetry": 0.44, "Vzz_axis": "at right angles to c", "isotope": "115In", "quadrupole_coupling_size_MHz": 39.5, "highest_NQR_line_MHz": 6.47}}}, "structure": {"cell": {"a": 7.514, "c": 3.934}, "sites": [["Nd", "3f", 0.4156, 0, 0], ["Ni", "1a", 0, 0, 0], ["Ni", "2d", "1/3", "2/3", 0.5], ["In", "3g", 0.7543, 0, 0.5]], "relaxed_in": "r²SCAN", "starting_structure": "a calculated one from the Materials Project"}, "ground_state": {"method": "r²SCAN", "program": "our DFT code", "energy_above_hull_meV_per_atom": 4, "magnetic_order_without_4f_moments": "none"}, "notes_on_the_results": {"notes": ["In 10²¹ V/m², Vzz comes out as +3.99 (asymmetry 0.61) at Nd. That isn't given as a value, since the 4f electrons are frozen as a round shell, which leaves out their own gradient.", "By Löwdin's projections, In's p orbital along the axis of Vzz holds 0.84 electrons, and the two across it 0.78 each on average. These counts move charge from anions to cations, so they compare only between sites with like neighbours, and to about 0.03 electron. In our tests an imbalance of under 0.2 electron followed the gradient poorly.", "The gradient at Ni1 and Ni2 is less sure than the known error says. In our repeats of gradients over 0.3 × 10²¹ V/m² that passed our other checks, our DFT code's and VASP's sizes differed by over a quarter at 17 of 48 sites of Ni and 12 of 44 of Ir, against 4% of all others.", "At Ni1 and Ni2, a coarser mesh of k-points may change the gradient by up to a quarter, or by 0.04 × 10²¹ V/m² where it is small.", "The remaining notes are on the crystal's structure and ground state.", "Learned potentials relaxed some other structures of this formula and put them higher, and DFT didn't calculate them, so one may still be lower."]}, "run_times": {"this_property": ["Our DFT code, r²SCAN single point with electric field gradients (9 atoms, 2,541 k-points): 27 s on 16 vCPUs (AMD EPYC).", "Our DFT code, r²SCAN single point with electric field gradients (9 atoms, 1,296 k-points): 61 s on 4 vCPUs (AMD EPYC).", "Our DFT code, r²SCAN single point (9 atoms, 637 k-points): 44 s on 4 vCPUs (AMD EPYC).", "Together these used 14 vCPU-minutes."]}}